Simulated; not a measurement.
{"formula": "CaAu2Ga2", "space_group": "I4/mmm", "property": "Bader charges", "method": {"name": "r²SCAN, with Bader's analysis of the density", "program": "our DFT code", "known_error": "In our tests on over 100 crystals, our DFT code's and VASP's mean charges of an element differed by 0.01 e in the median, and by about 0.3 e at most, in perchlorates, where our DFT code's match a calculation with all the electrons."}, "notes": ["A Bader charge is not an oxidation state: in a salt it's usually smaller, and in an alloy it also counts how the atoms share the space.", "Our own script averages the atoms' charges, and gives any maximum of the density on a bond between two like atoms of a non-metal or metalloid to those atoms.", "Electrons between the atoms, as in an electride, count as an atom's unless the density has a maximum there.", "The values leave out spin–orbit coupling."], "caution": "The crystal's structure or ground state is in some doubt; see the notes after the results.", "structure": {"cell": {"a": 4.481, "c": 10.16}, "sites": [["Ca", "2a", 0, 0, 0], ["Au", "4d", 0, 0.5, 0.25], ["Ga", "4e", 0, 0, 0.3775]], "relaxed_in": "r²SCAN", "starting_structure": "a calculated one from the Alexandria database"}, "values": {"mean_charges_e": {"Ca": 1.47, "Au": -0.92, "Ga": 0.19}, "mean_basin_volumes_Å3": {"Ca": 14.7, "Au": 25.8, "Ga": 17.9}}, "ground_state": {"method": "r²SCAN", "program": "our DFT code", "energy_above_hull_meV_per_atom": 31, "magnetic_order": "none"}, "notes_on_the_results": {"notes": ["The remaining notes are on the crystal's structure and ground state.", "The crystal lies 31 meV per atom above another structure of this formula, one built by analogy with a form of SrAu₂Ga₂, in space group P4/nmm."]}, "run_times": {"this_property": ["Our DFT code, r²SCAN single point with Bader charges (5 atoms, 864 k-points): 19 s on 4 vCPUs (Intel Xeon)."]}}